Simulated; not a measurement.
{"formula": "Sr4Hf3SnO12", "space_group": "P-1", "property": "point defect", "of": {"defect": "F on O's site", "site": ["O", "2i", 0.2851, 0.7848, 0.0346]}, "method": {"name": "HSE06 supercell at one k-point, with the atoms held where r²SCAN left them after a search in PBEsol, and corrected for its size", "program": "VASP 6.6.1, with our DFT code for the band gap and the permittivities, and pydefect 0.10.1 for the correction"}, "notes": ["VASP then ran HSE06 on four of the defect's structures and on the perfect cell, with the atoms held. Those are the states that were stable in r²SCAN or might become so, and the hybrid hasn't tested any other charge. The valence-band top is the perfect cell's highest level, moved by r²SCAN's step from its k-point to the true top, and the gap of 5.9 eV is HSE06's by our DFT code. These values leave out spin–orbit coupling, which hardly changes the ground state's gap.", "Only the nearest neighbours are listed, so longer bonds may be left out.", "The remaining notes are on the crystal's structure and ground state.", "The gap in r²SCAN is typically 20 to 30% too narrow, by our tests."], "caution": "Some of these results are doubtful; see the notes after them.", "structure": {"cell": {"a": 5.757, "b": 5.779, "c": 8.146, "alpha": 90.03, "beta": 90.02, "gamma": 90.03}, "sites": [["Sr", "2i", 0.0061, 0.5249, 0.2511], ["Sr", "2i", 0.4955, 0.0256, 0.2514], ["Hf", "1a", 0, 0, 0], ["Hf", "1b", 0, 0, 0.5], ["Hf", "1e", 0.5, 0.5, 0], ["Sn", "1h", 0.5, 0.5, 0.5], ["O", "2i", 0.0668, 0.0145, 0.7498], ["O", "2i", 0.215, 0.285, 0.035], ["O", "2i", 0.2227, 0.2787, 0.4638], ["O", "2i", 0.2792, 0.7775, 0.4647], ["O", "2i", 0.2851, 0.7848, 0.0346], ["O", "2i", 0.4323, 0.5134, 0.749]], "relaxed_in": "r²SCAN", "starting_structure": "a guess, made by putting other elements into another crystal's structure, and relaxing or resizing it with learned potentials"}, "values": {"host_band_gap_eV": 5.93, "stable_charges": null, "transition_levels": [{"charges": "+1/-1", "above_valence_band_eV": null, "below_conduction_band_eV": null}]}, "ground_state": {"method": "r²SCAN", "program": "our DFT code", "energy_above_hull_meV_per_atom": 0, "magnetic_order": "none"}, "notes_on_the_results": {"notes": ["Charges from +1 to −1 were calculated, in a supercell of 80 atoms whose images lie 11.5 Å apart. There, at one mean-value k-point, away from Γ, VASP relaxed twelve defect structures with PBEsol, and then, with r²SCAN, the best at each charge that the defect held. A relaxation stops, often at its first step in the second functional, once it is predicted to gain under 4 meV more in the first or 8 meV in the second, and that gain is counted. One that runs out of steps may have up to 50 meV left. The size correction (after Kumagai and Oba) uses a static permittivity of 23 to 28 by axis. Of three sites it is on the one that is lowest at a charge of +1, by 0.10 and 0.14 eV in PBEsol. Its other charges were started only there, and on another site its levels may differ. Of the six sites that O has, only three were calculated.", "The study in r²SCAN has these doubts. At a charge of −1, but for the move of the conduction-band bottom to HSE06's, electrons are bound hardly more deeply than in the perfect crystal, if at all, and may lie on the host. So that charge isn't counted. Whether a charge more negative than +1 is stable isn't known, since that turns on an energy that this method can't give. The hybrid ran only on its structures, so a level beside a charge of −1 isn't settled here either.", "As the Fermi level rises through the gap, the defect's charge seems to go from +1 to −1. (+1/−1) isn't settled, and came out 5.03 eV above the valence-band top and 0.90 eV below the conduction-band bottom. It takes more than one electron at once (negative U), and there the charge 0 lies 0.48 eV higher.", "Counting from the valence-band top, the study from r²SCAN's energies, in the same gap, has (+1/−1) at 5.07 eV. Not all of that study's levels are settled.", "At a charge of +1, it has 2 Hf at 2.22 Å and 2 Sr at 2.61 to 2.89 Å, where O had 2 Hf at 2.08 Å and 2 Sr at 2.55 to 2.82 Å. At a charge of −1, it has 2 Hf at 2.22 to 2.27 Å, 2 Sr at 2.44 to 2.69 Å and 2 O at 2.56 to 2.68 Å, where O had 2 Hf at 2.08 Å and 2 Sr at 2.55 to 2.82 Å, and lies 0.4 Å off the site, and one O atom has moved 0.7 Å towards the defect's site.", "HSE06 often makes so wide a gap too narrow, by a few tenths of an eV or, in the widest, by over 2 eV, so levels may lie further from one edge or both than is given, and one just inside the true gap may be missed."], "on_the_method": {"known_error": "Twenty donors' levels were 0.13 eV from measured ones on average, but the eight deeper than 0.1 eV were 0.3 off and the worst 1.2."}}, "run_times": {"this_property": ["Our DFT code, r²SCAN single point (20 atoms, 36 k-points): 15 s on 4 vCPUs (Intel Xeon).", "Our DFT code, HSE06 single point with band energies (20 atoms, 24 k-points, bands at 2 k-points): 1.9 min on 16 vCPUs (AMD EPYC).", "Our DFT code, r²SCAN single point with band energies (20 atoms, 64 k-points, bands at 4 k-points): 11 s on 16 vCPUs (AMD EPYC).", "Our DFT code, r²SCAN DFPT Γ-point phonons, permittivity and Born charges with their ground state (20 atoms, 36 k-points, further k-points of its own for the field's response): 65 s on 16 vCPUs (AMD EPYC).", "pydefect, finite-size charge corrections, 16 runs: 1 to 4 s each on 4 vCPUs (AMD EPYC), summing to 36 s.", "Its runs, timed or not, include those on the perfect crystal, and the semilocal search for the defect's structures."]}}